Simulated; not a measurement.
{"formula": "AgSbSe", "space_group": "Pnma", "property": "infrared spectrum", "method": {"name": "r²SCAN+rVV10, from the harmonic vibrations at Γ and the Born charges, with the response to a field in r²SCAN", "program": "dft", "known_error": "In our tests of r²SCAN on 200 measured infrared and Raman lines of 41 crystals, half of the frequencies were within 1.6% and nine in ten within 7%, soft ones worst, but no intensity was compared with a measurement."}, "notes": ["By symmetry, the optical modes are 6Ag + 3B1g + 6B2g + 3B3g, seen in Raman spectra alone; 5B1u + 2B2u + 5B3u, seen in infrared spectra alone; and 3Au, seen in neither.", "Only a few kinds of bond are examined in naming a mode's motion, so it may also stretch others.", "The lines are at their harmonic, transverse frequencies, and a negative one is imaginary. Stability away from Γ wasn't calculated. Intensities are areas, averaged over directions and for a mole of the formula as it's written. A relative one has the largest as 100, and is null where symmetry forbids the line. Brackets give the direction of the field that is absorbed. Only the main shares of the kinetic energy are given.", "The remaining notes are on the crystal's structure and ground state.", "The ground state's two gaps alone don't show whether spin–orbit coupling has inverted the bands.", "r²SCAN+rVV10 puts Cu's and Ag's filled d levels too high, so such a compound's gap is typically 0.6 to 1.1 eV too narrow, and can close."], "caution": "Some of these results are doubtful; see the notes after them.", "values": {"infrared_active_lines": 12, "strongest_line_cm-1": null}, "structure": {"cell": {"a": 12.704, "b": 4.295, "c": 6.351}, "sites": [["Ag", "4c", 0.1727, 0.25, 0.0499], ["Sb", "4c", 0.0175, 0.25, 0.3522], ["Se", "4c", 0.3332, 0.25, 0.3134]], "relaxed_in": "r²SCAN+rVV10", "starting_structure": "a calculated one from the Alexandria database"}, "ground_state": {"method": "r²SCAN+rVV10", "program": "dft", "energy_above_hull_meV_per_atom": 70, "magnetic_order": "none"}, "notes_on_the_results": {"notes": ["In r²SCAN+rVV10 the least direct gap is only 0.16 eV, under our limit of 0.3 eV, below which the response to a field may not be converged. So the spectrum's numbers are only as calculated, and none but the number of lines counts as a value.", "The Born charges, as means over directions and each element's atoms, are 1.32 for Ag, 0.53 for Sb and −1.85 for Se. A line's dipole needn't follow from the mean Born charges, since their principal values run from 0.18 to 1.15 for Sb and from −2.30 to −1.58 for Se.", "The lowest frequency is too near zero to tell whether the crystal would distort, since for such a vibration a real one under 20 cm⁻¹ can't be told from an imaginary one.", "Spin–orbit coupling more than halves the gap in r²SCAN+rVV10, so these values, which leave it out, may be far off."]}, "run_times": {"this_property": ["r²SCAN+rVV10 finite-difference Γ-point phonons with their ground state (12 atoms, 120 k-points): 9 s on one H100 GPU.", "r²SCAN DFPT permittivity and Born charges with their ground state (12 atoms, 120 k-points, further k-points of its own for the field's response): 2.0 min on 16 vCPUs (AMD EPYC).", "Together these used 31 vCPU-minutes and 9 s of an H100."]}}